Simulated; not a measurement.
{"formula": "Ga2GeTe4", "space_group": "I-4", "property": "Raman spectrum", "method": {"name": "harmonic modes at Γ, from force constants by displacements in r²SCAN+rVV10, and Born charges and Raman tensors by perturbation theory in r²SCAN, with Placzek's formula for a powder's areas at 532 nm and 300 K, off resonance", "program": "The DFT code, with our own scripts for the modes, their symmetries and their areas", "known_error": "In our tests on 40 insulators, half of 110 measured Raman lines were met within 1.4%, and nine in ten within 7%."}, "notes": ["Strongest means of largest area. Widths aren't calculated, and a narrow line may stand taller.", "Only a few kinds of bond are examined in naming a mode's motion, so it may also stretch others.", "Stability away from Γ wasn't calculated.", "The values leave out spin–orbit coupling."], "caution": "Some of these results are doubtful; see the notes after them.", "values": {"lines_allowed_by_symmetry": 13, "strongest_line_cm-1": null, "strongest_line_percent_of_area": null, "strongest_line_efficiency_1e-9_per_cm_per_sr": null, "total_efficiency_1e-9_per_cm_per_sr": null, "lines": [{"frequency_cm-1": 40, "symmetry": "E", "area_percent_of_strongest": null, "kinetic_energy_and_motion": "Te 87%"}, {"frequency_cm-1": 61, "symmetry": "B", "area_percent_of_strongest": null, "kinetic_energy_and_motion": "Te 60%, Ge 22%, Ga 19%"}, {"frequency_cm-1": 71, "symmetry": "E", "area_percent_of_strongest": null, "kinetic_energy_and_motion": "Te 65%, Ga 33%"}, {"frequency_cm-1": 85, "symmetry": "B", "area_percent_of_strongest": null, "kinetic_energy_and_motion": "Te 69%, Ga 26%"}, {"frequency_cm-1": 91, "symmetry": "A", "area_percent_of_strongest": null, "kinetic_energy_and_motion": "Te 100%"}, {"frequency_cm-1": 116, "symmetry": "A", "area_percent_of_strongest": null, "kinetic_energy_and_motion": "Te 100%"}, {"frequency_cm-1": 138, "symmetry": "A", "area_percent_of_strongest": null, "kinetic_energy_and_motion": "Te 100%"}, {"frequency_cm-1": 142, "symmetry": "E", "area_percent_of_strongest": null, "kinetic_energy_and_motion": "Ge 78%, Te 20%"}, {"frequency_cm-1": 162, "symmetry": "B", "area_percent_of_strongest": null, "kinetic_energy_and_motion": "Te 45%, Ge 35%, Ga 19%"}, {"frequency_cm-1": 167, "symmetry": "B", "area_percent_of_strongest": null, "kinetic_energy_and_motion": "Ga 43%, Te 29%, Ge 28%"}, {"frequency_cm-1": 193, "symmetry": "E", "area_percent_of_strongest": null, "kinetic_energy_and_motion": "Ga 63%, Te 36%; stretches Ga–Te"}, {"frequency_cm-1": 195, "symmetry": "B", "area_percent_of_strongest": null, "kinetic_energy_and_motion": "Ga 74%, Te 26%; stretches Ga–Te"}, {"frequency_cm-1": 205, "symmetry": "E", "area_percent_of_strongest": null, "kinetic_energy_and_motion": "Ga 78%, Te 21%; stretches Ga–Te"}], "optical_modes_by_where_symmetry_allows_them": {"Raman": "3A", "Raman and infrared": "5B + 5E"}, "mean_electronic_permittivity": 11.5}, "structure": {"cell": {"a": 6.429, "c": 11.164}, "sites": [["Ga", "2a", 0, 0, 0], ["Ga", "2c", 0, 0.5, 0.25], ["Ge", "2b", 0, 0, 0.5], ["Te", "8g", 0.2245, 0.2378, 0.8591]], "relaxed_in": "r²SCAN+rVV10", "starting_structure": "a calculated one from the Open Quantum Materials Database"}, "ground_state": {"method": "r²SCAN+rVV10", "program": "dft", "energy_above_hull_meV_per_atom": 109, "magnetic_order": "none"}, "notes_on_the_results": {"notes": ["In r²SCAN+rVV10 the crystal has almost no gap, so any laser would be in resonance. So the lines' areas are unsettled, and nothing that rests on them counts as a value.", "Its lines under 50 cm⁻¹ aren't counted among the strongest, in the shares or in the efficiencies. They lie close to the laser's own line, and their areas go nearly as the inverse square of an unsure frequency. As calculated, and in percent of the strongest line above 50 cm⁻¹, the area is 128 at 40 cm⁻¹.", "By the unsettled areas, the line of largest area above 50 cm⁻¹, at 116 cm⁻¹ and of symmetry A, has an efficiency of 37784 × 10⁻⁹ per cm and steradian, and 63% of the area of all the transverse lines above 50 cm⁻¹. Together, they have 59832 × 10⁻⁹ per cm and steradian.", "In the vibration at 116 cm⁻¹, with the largest move of an atom taken as 0.1 Å, the first-order changes of length include +0.04 to +0.06 Å for Ga–Te (2.63 to 2.64 Å long) and −0.08 Å for Ge–Te (2.91 Å long).", "For the three strongest lines above 50 cm⁻¹ by the unsettled areas, the sites with at least 15% of the kinetic energy are: Te (100%) in the A line at 116 cm⁻¹; Te (65%) and Ga1 (20%) in the E line at 71 cm⁻¹; Te (60%) and Ge (22%) in the B line at 61 cm⁻¹. An element's sites are numbered in the structure's order.", "With a least direct gap of only 1.29 eV in r²SCAN+rVV10, the Raman strengths are rough, and in our test a gap of 1.2 eV gave ZnO the wrong strongest line. They grow fast as a gap narrows, so any error in the gap shows in them, and a laser of 2.33 eV that is near the real gap, or above it, gives other strengths, by resonance.", "Polar modes are given at their transverse frequencies, with only the Raman area that is scattered within about 15 cm⁻¹ of those. Their longitudinal and oblique waves scatter at other frequencies, up to 215 cm⁻¹, and are left out of the lines, the total and the shares.", "The remaining notes are on the crystal's structure and ground state.", "In a separate calculation of its elastic constants at 0 K, a strain lowered the structure's energy, so it came out mechanically unstable. These values are for it undistorted.", "In r²SCAN+rVV10, a gap as narrow as this crystal's is often half the real one, or less."]}, "run_times": {"this_property": ["r²SCAN+rVV10 finite-difference Γ-point phonons with their ground state (7 atoms, 5×5×5 k-mesh): 92 s on 16 vCPUs (Intel Xeon).", "r²SCAN DFPT permittivity and Born charges with their ground state (7 atoms, 5×5×5 k-mesh, further k-points of its own for the field's response): 47 s on 16 vCPUs (Intel Xeon).", "r²SCAN DFPT Raman tensors and χ⁽²⁾ with their ground state (7 atoms, 4×4×4 k-mesh, 6×6×6 k-mesh for the density and further k-points of its own for the field's response): 6.3 min on 16 vCPUs (Intel Xeon).", "Together these used 2.3 vCPU-hours."]}}